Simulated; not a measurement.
{"formula": "Cu2InAlTe4", "space_group": "I-4", "property": "surface energy and band edges", "of": {"face": "(0 0 1)", "terminations": ["CuIn, with 2 Te at 1.59 Å beneath it as cut", "2 Te, with CuAl at 1.46 Å beneath it as cut"]}, "method": {"name": "r²SCAN+rVV10 on a slab", "program": "dft"}, "notes": ["The cut breaks 5.4 Cu–Te (2.56 Å) and 5.4 In–Te (2.80 Å) bonds per nm², for the two new faces together.", "The slab's two sides differ, so its energy and stress are their means, and any pair of numbers is in the order of the terminations.", "The slab is bare and stoichiometric. A learned potential (PET-OMat) chose its cut.", "The values leave out spin–orbit coupling.", "The remaining notes are on the crystal's structure and ground state.", "r²SCAN+rVV10 puts Cu's and Ag's filled d levels too high, so such a compound's gap is typically 0.6 to 1.1 eV too narrow, and can close.", "With spin–orbit coupling a gap in r²SCAN+rVV10 is usually too narrow, so it needn't be nearer the real one than the gap without."], "caution": "Some of these results are doubtful; see the notes after them.", "values": {"mean_surface_energy_J_per_m2": null, "ionisation_energy_eV": null, "electron_affinity_eV": null}, "structure": {"cell": {"a": 6.106, "c": 12.182}, "sites": [["Cu", "2a", 0, 0, 0], ["Cu", "2c", 0, 0.5, 0.25], ["In", "2b", 0, 0, 0.5], ["Al", "2d", 0, 0.5, 0.75], ["Te", "8g", 0.2286, 0.2372, 0.1303]], "relaxed_in": "r²SCAN+rVV10", "starting_structure": "a calculated one, made by putting other elements into a structure from the Materials Project or the Crystallography Open Database and relaxing it with the learned potential PET-OMat", "slab": {"atoms": 32, "thickness_A": 24.4, "surface_cell": {"a": 6.11, "b": 6.11, "gamma": 90.0}}}, "ground_state": {"method": "r²SCAN+rVV10", "program": "dft", "energy_above_hull_meV_per_atom": 2, "magnetic_order": "none"}, "notes_on_the_results": {"notes": ["As cut, the slab has an electric field inside, from a polar cut or from charge that passes between its sides, and it wasn't relaxed. Another termination of this face needn't have one. Such a field tilts a slab's levels, and makes its energy depend on its thickness. So its figures are unreliable, and none is given as a value."], "on_the_method": {"known_error": "None applies, since it gives no value."}}, "run_times": {"this_property": ["The learned potential PET-OMat, first guess at the structure, which DFT may not use (8 atoms): 9 s on 4 vCPUs (AMD EPYC).", "The learned potential PET-OMat, screening and relaxations of candidate slabs, 3 runs (at most 128 atoms): from 55 s (1 face) to 4.2 min (14 faces) on 16 vCPUs, summing to 6.4 min.", "r²SCAN+rVV10 single point, 22 runs: from 18 s (24 atoms, 9 k-points, cell with vacuum) to 3.0 min (64 atoms, 49 k-points, cell with vacuum) on 16 vCPUs (AMD EPYC), summing to 20 min.", "r²SCAN+rVV10 single point, 3 runs (8 atoms): from 18 s (128 k-points) to 21 s (150 k-points) on 4 vCPUs (AMD EPYC), summing to 58 s.", "r²SCAN+rVV10 relaxation in a fixed cell, 8 runs (cell with vacuum): from 35 s (24 atoms, 9 k-points, 5 steps) to 2.8 min (64 atoms, 9 k-points, 8 steps) on 16 vCPUs (AMD EPYC), summing to 10 min.", "r²SCAN+rVV10 single point with band energies, 4 runs (bands at 20 k-points, cell with vacuum): from 81 s (32 atoms, 20 k-points) to 4.7 min (64 atoms, 16 k-points) on 16 vCPUs (AMD EPYC), summing to 9.2 min.", "r²SCAN+rVV10 single point with band energies (8 atoms, 75 k-points, bands at 1 k-point): 7 s on 4 vCPUs (AMD EPYC).", "HSE06 single point with band energies (8 atoms, 75 k-points, bands at 2 k-points): 34 s on 16 vCPUs (AMD EPYC).", "HSE06 single point, 3 runs (24 atoms, 9 k-points, cell with vacuum): 9.8 to 11 min each on 16 vCPUs (AMD EPYC), summing to 32 min.", "HSE06 single point (48 atoms, 4 k-points, cell with vacuum): 33 min on 32 vCPUs (AMD EPYC).", "Together these used 39 vCPU-hours.", "These runs were for 5 cuts of its faces together."]}}